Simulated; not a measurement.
{"formula": "TmNiO3", "space_group": "Pnma", "property": "orbital make-up of the electronic states", "method": {"name": "r²SCAN+U (U = 2.4 eV on Ni), with Löwdin's projections of the states", "program": "our DFT code", "known_error": "In our tests on eleven compounds of Cr to Ni, VASP's U, which acts on other orbitals than our DFT code's, gave the d states 1 to 9 points more of the valence edge, in one made the lowest empty state another band's, and moved the d states' centre up by up to 0.4 eV and the anion's p down by up to 0.6 in the five where those were compared, while another choice of orbitals often changes a share by 10 to 60% of itself."}, "notes": ["Our DFT code projects the states on free atoms' orbitals, made orthogonal by Löwdin's method, and our own script averages over energy, so counts and shares are approximate.", "A shell's centre is the mean energy of the middle 80% of its filled states, over all its element's atoms, and its marks are the means around their 10% and 90% points. Its count includes its share of the bonds, so a formally empty shell has one too.", "What a shell has below the lowest energy that is counted, as in the 2s bands of N, O and F, is left out, so its count can be short.", "Energies are from the Fermi level, and states are counted down to −12 eV. A shell may have gaps between its marks, so its centre is a mean and needn't be a level. Weight in a distant band can pull a mark far out, and the centre too.", "The U lowers the filled states of the shell that it acts on and raises the empty ones, so these figures depend on its size.", "Densities of states are of both spins, and are converged to about 5%, except beside narrow peaks and in dips. Those at the Fermi level are averaged over about 0.1 eV, so beside a steep edge they take in its tail.", "The rest of the states lies in shells that aren't named, such as most elements' outer s, or in no orbital, as between the atoms. Most metals' empty p shells aren't projected on, so their neighbours' counts and shares take in part of that weight.", "The d shell of Tm is wide enough to take in part of the neighbours' states, so its weight in the filled states and at the Fermi level can be too high.", "The remaining notes are on the crystal's structure and ground state.", "Tm is calculated as trivalent, with its 4f electrons held in the core, so their moment and levels are left out. Its PAW file is pslibrary's, regenerated with an added f projector that was set by agreement with VASP.", "r²SCAN+U can choose the wrong magnetic order, or give one to a crystal that really has none."], "caution": "The crystal's structure or ground state is in some doubt; see the notes after the results.", "structure": {"cell": {"a": 5.524, "b": 7.306, "c": 5.095}, "sites": [["Tm", "4c", 0.0814, 0.25, 0.4771], ["Ni", "4a", 0, 0, 0], ["O", "4c", 0.4661, 0.25, 0.6106], ["O", "8d", 0.1907, 0.5541, 0.6923]], "relaxed_in": "r²SCAN+U (U = 2.4 eV on Ni)", "starting_structure": "a calculated one from the Materials Project"}, "values": {"filled_shells": {"Tm 5d": {"electrons_per_atom": 1.2, "centre_eV": -3.72, "lower_mark_eV": -6.0, "upper_mark_eV": -1.6}, "Ni 3d": {"electrons_per_atom": 8.1, "centre_eV": -3.78, "lower_mark_eV": -5.9, "upper_mark_eV": -1.5}, "O 2p": {"electrons_per_atom": 5.0, "centre_eV": -3.12, "lower_mark_eV": -5.8, "upper_mark_eV": -1.2}}, "states_at_the_fermi_level_per_eV_per_atom": 0.13, "mean_states_per_eV_per_atom_in_ranges_from_the_fermi_level": {"−1.5 to 0 eV": 0.5, "−0.3 to 0 eV": 0.13, "0 to 0.3 eV": 0.15, "0 to 1.5 eV": 0.13}, "shares_at_the_fermi_level_percent": {"O 2p": 63, "Ni 3d": 30, "Tm 5d": 2, "the rest": 5}, "states_at_the_fermi_level_per_eV_per_atom_of_its_element": {"Tm 5d": 0.014, "Ni 3d": 0.19, "O 2p": 0.13}}, "ground_state": {"method": "r²SCAN+U", "program": "our DFT code", "energy_above_hull_meV_per_atom": 0, "magnetic_order_without_4f_moments": "ferromagnetic"}, "notes_on_the_results": {"notes": ["Within 1.5 eV of the Fermi level the density of states, per eV and atom and averaged over about 0.1 eV, is highest (1.10) at the lower end of that range. Within 1.5 eV of the Fermi level it is lowest (0.089) at the upper end of that range.", "The remaining notes are on the crystal's structure and ground state.", "The electrons with a U may settle in several states, and this is the lowest that a search found in this cell.", "The crystal comes out as a metal with its U, which suits insulators: a U favours moments, and an order of charges or orbitals that would open a gap can be missed."]}, "run_times": {"this_property": ["Our DFT code, r²SCAN+U single point with density of states (20 atoms, 245 k-points, 1,404-point k-mesh for the density of states, spin-polarised): 1.9 min on 16 vCPUs (AMD EPYC)."]}}